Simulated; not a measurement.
{"film": "amorphous Ga₂O₃", "gas": "He", "method": "Plane-wave PAW DFT in VASP 6.6.1, at Γ, in fixed periodic cells with one neutral molecule or atom of the gas. The learned potential PET-MAD-S 1.6, with D3, proposed the sites and paths, and chose the optimiser's steps. Any structure here was then relaxed on r²SCAN+rVV10's own forces, with a cutoff of 400 eV and VASP's standard PAW datasets for most non-metals. Those settings also gave the vibrations, and leave multiple bonds such as N₂'s about 1% too long. Energies are single points at those structures, with more accurate datasets and a cutoff of 600 eV, in r²SCAN+rVV10, rev-vdW-DF2, PBE0-D3(BJ) and r²SCAN. The last lacks long-range dispersion, and any of them may prefer another site or path than the first's. Spin is assumed to be absent. Energies have no zero-point or thermal term, unless they say so.", "cells": "The film is modelled by 6 periodic cells, with no surface, which were chosen from 8 for a low energy and a wide gap. First the learned potential PET-MAD-S 1.6 quenched them from the melt at a median of about 50 K/ps, with springs to keep hot anions from pairing. r²SCAN, in an earlier build of our DFT code, then aged each by keeping whichever of over 100 local disturbances lowered it, and r²SCAN+rVV10 relaxed it to zero stress. This case tried 5 of them, with their atoms relaxed again in VASP.", "check_against_measurements": "This case has no verdict of its own. r²SCAN+rVV10's medians, with zero-point energy, were compared with measurements by marks that were set beforehand. For He, Ne, H₂, O₂, Ar and N₂ in plain, melt-quenched amorphous SiO₂ they're 0.07 eV from silica glass's heats of solution on average, and five bind too strongly. That passes the mark of 0.1 eV, but is 64% of their mean size, so it shows little more than that they're small. SiO₂ of ordinary density that was built by bond switching does the same.", "known_errors": "These are in r²SCAN+rVV10, with percentages of the values' mean size. A case's cells scatter by 0.12 eV (33%) on average, as a standard deviation, so a median of five is itself rough. In cells of 22 films, nearly all of light elements, eight k-points, relaxing at the final settings, or single points in a second code (our DFT code) each moved the value by at most 0.006 eV (under 2%) on average, as did eight copies of the cell with one molecule, in the learned potential. A harder search from another seed found a site more than 0.05 eV lower in 1 of 30 cells, by 0.38 eV (57% of that one).", "film_alone": {"atoms_in_a_cell": {"Ga": 42, "O": 63}, "density_g_per_cm3": 5.38, "median_gap_at_Γ_eV": {"r²SCAN+rVV10": 2.44, "rev-vdW-DF2": 1.9, "PBE0-D3(BJ)": 4.38, "r²SCAN": 2.48}}, "definitions": "A cell's energy of solution is that of moving one molecule or atom from the vacuum to the lowest site found in that cell, and is negative where it binds. The gas has to stay whole, with no new covalent bond, though it may bind to a metal's ion, and H₂O, NH₃, HF and H₂ to any cation. The potential relaxed it from dozens of starts in each cell, and r²SCAN+rVV10 from the lowest few of those. A real film also has rare sites that cells so small lack, which could hold the first of a gas more tightly. The gas's vibrations are harmonic, with the film held. One whose force constant is negative or under 0.05 eV/Å² is listed as soft, and is raised to that wherever it's used. The film's strain energy is that of its atoms as they stand, with the gas taken away, minus the relaxed film's. Two of the film's atoms count as bonded up to 0.33 Å beyond their covalent radii's sum, but not a metal to a metal, Si or Ge, nor two cations that only share an edge. A bond is listed as broken or made only if their distance also changes by more than 0.5 Å.", "cells_with_a_value": 5, "median_energy_of_solution_eV": {"r²SCAN+rVV10": 0.1, "rev-vdW-DF2": 0.16, "PBE0-D3(BJ)": 0.11, "r²SCAN": 0.17}, "methods_with_dispersion_agree": {"on_the_sign": true, "spread_eV": 0.06, "as_a_percent_of_r²SCAN+rVV10's": 60}, "r²SCAN+rVV10's_median_with_the_gas's_zero-point_energy_eV": 0.15, "by_cell": {"cell 1": {"energy_above_the_free_gas_eV": {"r²SCAN+rVV10": 0.0, "rev-vdW-DF2": 0.02, "PBE0-D3(BJ)": 0.0, "r²SCAN": 0.06}, "r²SCAN+rVV10": {"zero-point_energy_above_the_free_gas's_eV": 0.03, "gas's_wavenumbers_per_cm": [110, 170, 210], "nearest_contacts_Å": "He···O 2.76, He···O 2.79, He···O 2.82, He···O 2.87, He···O 2.93, He···O 2.94", "gas's_Bader_charge": -0.02, "from_its_centre_to_the_untouched_film's_nearest_atom_Å": 2.72, "film's_largest_move_Å": "O 0.04", "film's_strain_energy_eV": 0.0, "film's_bonds_changed": "none", "film's_atoms_within_4_Å_of_that_centre": "O -2.39 -0.64 -1.23; O 0.89 2.27 1.35; O 1.57 -2.33 0.24; O 0.69 -1.49 -2.35; O 1.98 -0.21 2.15; O 1.14 2.14 -1.66; Ga 2.23 -1.73 -1.36; Ga -0.76 2.03 2.28; O -2.48 1.26 1.51; O -0.83 0.26 3.04; Ga -3.12 0.60 -0.17; Ga 0.61 -0.77 3.23; Ga 0.98 3.33 -0.20; Ga -2.87 -2.20 -0.45; O 3.37 -0.32 -1.47; O -3.06 -1.65 1.37; Ga 2.56 1.67 2.17; Ga 2.81 1.36 -2.13; Ga 2.63 -2.03 1.83; Ga -0.38 -3.06 -2.34; Ga 0.27 2.07 -3.31; O -1.60 -3.45 -1.02"}}, "cell 2": {"energy_above_the_free_gas_eV": {"r²SCAN+rVV10": 0.08, "rev-vdW-DF2": 0.13, "PBE0-D3(BJ)": 0.09, "r²SCAN": 0.15}, "r²SCAN+rVV10": {"zero-point_energy_above_the_free_gas's_eV": 0.05, "gas's_wavenumbers_per_cm": [210, 250, 280], "nearest_contacts_Å": "He···O 2.54, He···O 2.59, He···O 2.61, He···Ga 2.70, He···O 2.73, He···O 2.74", "gas's_Bader_charge": -0.02, "from_its_centre_to_the_untouched_film's_nearest_atom_Å": 2.51, "film's_largest_move_Å": "O 0.08", "film's_strain_energy_eV": 0.01, "film's_bonds_changed": "none", "film's_atoms_within_4_Å_of_that_centre": "O 2.44 0.63 0.29; O -0.03 0.50 -2.54; O -1.27 1.60 1.63; Ga -1.34 -2.34 0.04; O 0.49 -2.69 0.04; O -1.76 -1.41 1.55; O -2.33 -1.53 -1.24; O 1.01 -1.56 2.42; Ga -1.84 -0.22 -2.44; Ga -2.58 0.24 1.85; O 0.23 3.07 -0.81; Ga -0.53 2.27 -2.22; Ga -0.76 3.12 0.70; O 2.32 -1.40 -2.04; O -2.30 1.59 -2.07; O -3.48 0.51 0.22; Ga 1.21 -2.93 -1.62; Ga -0.18 1.61 3.19; Ga 0.99 -0.73 -3.37; O 1.10 2.85 1.94; O -0.01 -2.25 -2.87; Ga 2.64 2.32 1.03; Ga 3.38 -0.65 1.26; Ga -0.79 -1.76 3.15; Ga 3.43 0.16 -1.45; Ga 1.53 -3.18 1.60; O -1.44 0.04 3.60"}}, "cell 3": {"energy_above_the_free_gas_eV": {"r²SCAN+rVV10": 0.22, "rev-vdW-DF2": 0.25, "PBE0-D3(BJ)": 0.27, "r²SCAN": 0.3}, "r²SCAN+rVV10": {"zero-point_energy_above_the_free_gas's_eV": 0.06, "gas's_wavenumbers_per_cm": [210, 300, 420], "nearest_contacts_Å": "He···Ga 2.46, He···O 2.48, He···O 2.49, He···O 2.51, He···O 2.52, He···O 2.68", "gas's_Bader_charge": -0.03, "from_its_centre_to_the_untouched_film's_nearest_atom_Å": 2.44, "film's_largest_move_Å": "Ga 0.25", "film's_strain_energy_eV": 0.01, "film's_bonds_changed": "none", "film's_atoms_within_4_Å_of_that_centre": "Ga -0.83 2.27 0.46; O -1.42 -1.88 -0.79; O -2.27 0.99 0.25; O 2.21 0.20 -1.16; O 1.64 -1.58 1.08; O -0.79 -0.67 2.48; Ga 2.69 -0.16 0.58; Ga -2.70 -0.76 -0.21; O 0.24 0.65 -2.74; O 0.90 2.69 -0.27; O -0.05 1.92 2.18; Ga 1.37 -0.80 -2.46; Ga 1.42 1.88 -1.83; Ga 0.16 -2.24 2.19; O 1.09 -2.49 -1.84; Ga 1.45 -3.00 -0.12; O 2.74 1.45 1.43; O -1.54 2.84 -1.32; Ga 0.17 0.59 3.52; O 0.03 -3.57 0.88; Ga -2.61 -0.38 2.83; Ga 1.82 3.21 1.31; O -3.47 -1.30 1.46"}}, "cell 4": {"energy_above_the_free_gas_eV": {"r²SCAN+rVV10": 0.1, "rev-vdW-DF2": 0.16, "PBE0-D3(BJ)": 0.11, "r²SCAN": 0.17}, "r²SCAN+rVV10": {"zero-point_energy_above_the_free_gas's_eV": 0.05, "gas's_wavenumbers_per_cm": [190, 230, 320], "nearest_contacts_Å": "He···O 2.50, He···O 2.52, He···O 2.67, He···O 2.67, He···O 2.82, He···O 2.85", "gas's_Bader_charge": -0.02, "from_its_centre_to_the_untouched_film's_nearest_atom_Å": 2.43, "film's_largest_move_Å": "O 0.07", "film's_strain_energy_eV": 0.02, "film's_bonds_changed": "none", "film's_atoms_within_4_Å_of_that_centre": "O 1.53 -1.36 1.43; O -0.95 0.01 -2.33; O -1.10 1.25 2.08; O 0.51 2.60 -0.37; O -2.82 0.04 -0.02; O 2.16 0.62 -1.76; O -1.32 -2.44 -0.69; Ga -0.42 2.70 1.19; Ga 0.10 -1.70 2.51; Ga 2.24 2.01 -0.53; O -1.69 -1.46 2.16; Ga 0.74 0.51 -2.98; Ga -2.63 0.17 1.84; Ga -0.76 -1.88 -2.50; O 2.60 1.54 1.17; Ga 2.17 0.21 2.42; O 0.64 -0.07 3.48; Ga -2.98 -1.97 0.09; O -2.02 2.79 -1.34; Ga -1.93 1.54 -2.78; O 0.96 -1.44 -3.33; Ga 2.49 -2.85 0.85; O -0.11 2.30 -3.14; Ga -0.44 -3.91 0.08"}}, "cell 5": {"energy_above_the_free_gas_eV": {"r²SCAN+rVV10": 0.2, "rev-vdW-DF2": 0.28, "PBE0-D3(BJ)": 0.19, "r²SCAN": 0.26}, "r²SCAN+rVV10": {"zero-point_energy_above_the_free_gas's_eV": 0.05, "gas's_wavenumbers_per_cm": [180, 270, 410], "nearest_contacts_Å": "He···O 2.38, He···O 2.46, He···O 2.51, He···O 2.60, He···O 2.67, He···O 2.72", "gas's_Bader_charge": -0.03, "from_its_centre_to_the_untouched_film's_nearest_atom_Å": 2.3, "film's_largest_move_Å": "O 0.11", "film's_strain_energy_eV": 0.03, "film's_bonds_changed": "none", "film's_atoms_within_4_Å_of_that_centre": "O 2.19 -0.92 0.06; O -1.42 -0.34 -1.98; O -2.33 -0.09 0.94; O -1.12 2.30 0.45; O 1.82 0.98 1.70; O 0.39 -1.52 2.22; Ga 0.57 2.35 1.27; Ga 2.64 0.89 -0.02; Ga -2.85 0.11 -0.82; O 1.71 2.50 -0.32; Ga -2.04 1.47 1.88; Ga -0.33 0.60 -3.12; O -0.44 1.63 2.79; Ga 2.20 -1.58 1.81; O -0.17 2.28 -2.34; Ga -1.48 2.92 -1.23; Ga -0.18 -0.05 3.49; Ga -0.57 -3.05 1.77; O 0.87 -0.83 -3.37; O -0.47 -3.11 -1.90; Ga -1.94 -2.10 -2.33; O 3.39 0.62 -1.71; O -2.38 -2.72 1.35; O -2.87 1.87 -1.79; Ga 3.05 -2.35 -0.72; O -3.39 -1.69 -1.28"}}}, "run_times": ["r²SCAN+rVV10 relaxation and vibrations of the free gas, in VASP (1 atoms): 45 s on 16 vCPUs (AMD EPYC).", "single points in r²SCAN+rVV10, then rev-vdW-DF2, then r²SCAN, then PBE0-D3(BJ), in VASP, 16 runs (1 to 106 atoms): 185 to 4,135 s each on 16 vCPUs (AMD EPYC, Intel Xeon).", "r²SCAN+rVV10 relaxation of the film alone, in VASP, 8 runs (105 atoms): 362 to 1,296 s each on 16 vCPUs (AMD EPYC, Intel Xeon).", "the search for sites and paths with the learned potential PET-MAD-S 1.6, 5 runs (106 atoms): 647 to 3,929 s each on 16 vCPUs (AMD EPYC, Intel Xeon).", "r²SCAN+rVV10 relaxation of the gas at a site, in VASP, 16 runs (106 atoms): 239 to 649 s each on 16 vCPUs (AMD EPYC, Intel Xeon).", "r²SCAN+rVV10 search for the saddle at a top, in VASP, 17 runs (106 atoms): 493 to 9,878 s each on 16 vCPUs (AMD EPYC, Intel Xeon).", "r²SCAN+rVV10 relaxations from both sides of the highest top, in VASP, 5 runs (106 atoms): 1,422 to 4,801 s each on 16 vCPUs (AMD EPYC, Intel Xeon).", "single points in r²SCAN+rVV10, in VASP, 10 runs (105 atoms): 393 to 1,774 s each on 16 vCPUs (AMD EPYC, Intel Xeon).", "r²SCAN+rVV10 vibrations of the gas in the held film, in VASP, 10 runs (106 atoms): 625 to 2,373 s each on 16 vCPUs (AMD EPYC, Intel Xeon)."]}